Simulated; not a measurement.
{"formula": "Mg3Ge2O5(OH)4", "space_group": "P31m", "property": "spin–orbit splittings at the band edges", "method": {"name": "r²SCAN with spin–orbit coupling", "program": "dft", "known_error": "In our tests on 11 semiconductors with no atom heavier than tellurium, r²SCAN's split-off energies were typically 5% under the measured ones (in Carrier and Wei, arXiv:cond-mat/0403409), while its gaps are usually too narrow, and its spin splittings have had only one test against measurement (Sakano et al., arXiv:1205.3005)."}, "notes": ["The bands, and so the gap, were made self-consistent with spin–orbit coupling, with no atom moved.", "The remaining notes are on the crystal's structure and ground state.", "The gap in r²SCAN+rVV10 is typically 20 to 30% too narrow, by our tests."], "values": {"r²SCAN_gap_without_the_coupling_eV": 3.6, "r²SCAN_gap_with_the_coupling_eV": 3.59, "valence_top_at": "A", "conduction_bottom_at": "Γ", "valence_spin_splitting_meV": 0, "valence_spin_splitting_coefficient_α_eV_Å": "under 0.05", "conduction_spin_splitting_meV": 0, "conduction_spin_splitting_coefficient_α_eV_Å": "under 0.05"}, "structure": {"cell": {"a": 5.4, "c": 7.397}, "sites": [["Mg", "3c", 0.33, 0, 0], ["Ge", "2b", "1/3", "2/3", 0.3888], ["O", "1a", 0, 0, 0.1528], ["O", "2b", "1/3", "2/3", 0.1573], ["O", "3c", 0.5811, 0, 0.4837], ["O", "3c", 0.6647, 0, 0.8726], ["H", "1a", 0, 0, 0.2827], ["H", "3c", 0.6575, 0, 0.7423]], "relaxed_in": "r²SCAN+rVV10", "starting_structure": "a calculated one from the Open Quantum Materials Database"}, "ground_state": {"method": "r²SCAN+rVV10", "program": "dft", "energy_above_hull_meV_per_atom": 0, "magnetic_order": "none"}, "notes_on_the_results": {"notes": ["Without the coupling, neither edge is a threefold level that lies clear of the other bands, so no split-off energy is given.", "Spins at the valence edge: the band's two branches lie within 1 meV of each other. Near A they have no splitting that is linear in k, or one with a coefficient under 0.05 eV Å.", "Spins at the conduction edge: the band's two branches lie within 1 meV of each other. Near Γ they have no splitting that is linear in k, or one with a coefficient under 0.05 eV Å. The fit gives about 0.013, which is too small to be resolved here."]}, "run_times": {"this_property": ["r²SCAN single point, 2 runs (18 atoms): 6 s (48 k-points) and 12 s (245 k-points) on 4 vCPUs (AMD EPYC).", "r²SCAN single point with band energies, 2 runs (18 atoms, 48 k-points): 7 s (bands at 7 k-points) and 18 s (bands at 55 k-points) on 4 vCPUs.", "r²SCAN+SOC single point with band energies (18 atoms, 48 k-points, with a search for the band edges over many further k-points): 19 s on 16 vCPUs (AMD EPYC).", "Together these used 7.9 vCPU-minutes."]}}